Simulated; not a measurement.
{"formula": "HfAgAuZn", "space_group": "F-43m", "property": "Bader charges", "method": {"name": "r²SCAN, with Bader's analysis of the density", "program": "our DFT code", "known_error": "In our tests on over 100 crystals, our DFT code's and VASP's mean charges of an element differed by 0.01 e in the median, and by about 0.3 e at most, in perchlorates, where our DFT code's match a calculation with all the electrons."}, "notes": ["A Bader charge is not an oxidation state: in a salt it's usually smaller, and in an alloy it also counts how the atoms share the space.", "Our own script averages the atoms' charges, and gives any maximum of the density on a bond between two like atoms of a non-metal or metalloid to those atoms.", "Electrons between the atoms, as in an electride, count as an atom's unless the density has a maximum there.", "The values leave out spin–orbit coupling."], "values": {"mean_charges_e": {"Hf": 1.76, "Ag": -0.62, "Au": -1.37, "Zn": 0.23}, "mean_basin_volumes_Å3": {"Hf": 13.6, "Ag": 18.9, "Au": 23.1, "Zn": 13.7}}, "structure": {"cell": {"a": 6.519}, "sites": [["Hf", "4a", 0, 0, 0], ["Ag", "4c", 0.25, 0.25, 0.25], ["Au", "4d", 0.75, 0.75, 0.75], ["Zn", "4b", 0.5, 0.5, 0.5]], "relaxed_in": "r²SCAN", "starting_structure": "a calculated one from the Alexandria database"}, "ground_state": {"method": "r²SCAN", "program": "our DFT code", "energy_above_hull_meV_per_atom": 91, "magnetic_order": "none"}, "run_times": {"this_property": ["Our DFT code, r²SCAN single point with Bader charges (4 atoms, 15×15×15 k-mesh): 19 s on 4 vCPUs (AMD EPYC)."]}}